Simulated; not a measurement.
{"formula": "Li2MgBr4", "space_group": "Cmmm", "property": "Seebeck coefficient against doping and temperature", "of": {"carriers": "holes"}, "method": {"name": "Boltzmann equation at a constant relaxation time, on HSE06's bands with spin–orbit coupling, as our own script fitted them to its levels and r²SCAN's", "program": "The DFT code and BoltzTraP2 26.3.1", "known_error": "In our only tests with gaps over 1 eV in r²SCAN, on three oxides and TiCoSb, whose gaps reach 2.2 eV, it fell short of all 14 measured coefficients, typically by a third."}, "notes": ["BoltzTraP2 interpolated the bands from 162 k-points that symmetry leaves distinct, and misses further points near the edges by about 1 meV.", "Each mass is that of one parabolic band with as many holes and the same conductivity or Seebeck coefficient.", "The values without an axis are for grains of all orientations side by side.", "While one sign of carrier conducts, the coefficient depends on how the relaxation time changes with energy, and not on its length. The second set of values has scattering in proportion to the density of states, which in doped crystals missed measurements by more, nearly always falling short, and sometimes had the wrong sign.", "Doping only moves the Fermi level in the static crystal's bands, which is crude at 10²¹ per cm³. Phonon drag and polarons are left out, and whether the crystal can be so doped or so heated isn't calculated.", "The remaining notes are on the crystal's structure and ground state.", "The gap of a halide in r²SCAN is typically 25 to 35% too narrow, by our tests."], "caution": "Some of these results are doubtful; see the notes after them.", "values": {"net_doping_per_cm3": [1e+18, 1e+19, 1e+20, 1e+21], "seebeck_coefficient_microvolt_per_K": {"300 K": [649, 451, 259, 98], "600 K": [741, 542, 346, 161], "900 K": [792, 594, 397, 206]}, "seebeck_coefficient_with_scattering_by_density_of_states_microvolt_per_K": {"300 K": [578, 381, 197, 60], "600 K": [681, 483, 288, 113], "900 K": [735, 537, 340, 154]}, "seebeck_coefficient_by_axis_microvolt_per_K": {"a": {"300 K": [634, 436, 246, 91], "600 K": [731, 533, 336, 155], "900 K": [786, 588, 391, 202]}, "b": {"300 K": [651, 453, 260, 97], "600 K": [738, 540, 343, 156], "900 K": [784, 586, 388, 195]}, "c": {"300 K": [668, 470, 274, 105], "600 K": [754, 556, 358, 170], "900 K": [806, 608, 410, 219]}}, "conductivity_over_relaxation_time_1e18_per_ohm_m_s": {"300 K": [0.014, 0.14, 1.4, 13], "600 K": [0.013, 0.13, 1.3, 12], "900 K": [0.011, 0.11, 1.1, 10]}, "conductivity_over_relaxation_time_by_axis_1e18_per_ohm_m_s": {"a": {"300 K": [0.017, 0.17, 1.6, 13], "600 K": [0.013, 0.13, 1.3, 12], "900 K": [0.011, 0.11, 1.1, 10]}, "b": {"300 K": [0.014, 0.14, 1.4, 13], "600 K": [0.013, 0.12, 1.2, 11], "900 K": [0.011, 0.11, 1.1, 9.9]}, "c": {"300 K": [0.012, 0.12, 1.2, 13], "600 K": [0.012, 0.12, 1.2, 12], "900 K": [0.011, 0.11, 1.1, 11]}}, "fermi_level_below_the_valence_band_top_eV": {"300 K": [-0.13, -0.07, 0.0, 0.1], "600 K": [-0.31, -0.19, -0.07, 0.07], "900 K": [-0.53, -0.35, -0.17, 0.03]}, "conductivity_mass_in_electron_masses": {"300 K": [2.0, 2.0, 2.0, 2.2], "600 K": [2.2, 2.2, 2.2, 2.4], "900 K": [2.5, 2.5, 2.5, 2.7]}, "seebeck_mass_in_electron_masses": {"300 K": [3.3, 3.3, 3.4, 3.5], "600 K": [3.4, 3.4, 3.4, 3.4], "900 K": [3.4, 3.4, 3.4, 3.4]}, "highest_power_factor_over_relaxation_time_1e10_W_per_m_K2_s": {"300 K": 13, "600 K": 30, "900 K": 44}, "doping_at_that_power_factor_per_cm3": {"300 K": 5e+20, "600 K": 1e+21, "900 K": 1e+21}, "seebeck_coefficient_at_that_power_factor_microvolt_per_K": {"300 K": 135, "600 K": 161, "900 K": 206}, "gap_of_these_bands_eV": 5.62}, "structure": {"cell": {"a": 7.791, "b": 11.025, "c": 3.864}, "sites": [["Li", "4e", 0.25, 0.25, 0], ["Mg", "2c", 0.5, 0, 0.5], ["Br", "4g", 0.2615, 0, 0], ["Br", "4j", 0, 0.2579, 0.5]], "relaxed_in": "r²SCAN", "starting_structure": "a calculated one from the Materials Project"}, "ground_state": {"method": "r²SCAN", "program": "dft", "energy_above_hull_meV_per_atom": 2, "magnetic_order": "none"}, "notes_on_the_results": {"notes": ["The bands are r²SCAN's, corrected by a fit to HSE06's own levels at 60 k-points. Near the edges the fit misses a point that is left out of it by about 1 meV, on average.", "The bands have a gap of 5.62 eV, against a gap of 5.25 eV in r²SCAN with spin–orbit coupling.", "Within 0.3 eV of their top, the valence bands have maxima at Γ (one valley, shared by 2 bands) and at the zone-boundary point k = (0.5, 0.5, 0) (2 valleys, 0.27 eV lower). Here k is in the reciprocal axes of the conventional cell. Valleys with a barrier of under 15 meV between them count as one.", "The highest power factor is sought among the dopings of 10¹⁷ to 10²¹ per cm³ that give the coefficient the carriers' own sign, and leave the Fermi level within 0.5 eV of the gap. At 600 and 900 K it is still rising at one of those limits.", "The remaining notes are on the crystal's structure and ground state.", "Learned potentials relaxed some other structures of this formula and put them higher, and DFT didn't calculate them, so one may still be lower."]}, "run_times": {"this_property": ["r²SCAN+SOC single point with band energies, 3 runs (7 atoms, 54 k-points): from 6 s (bands at 27 k-points) to 11 s (bands at 48 k-points) on 16 vCPUs (AMD EPYC), summing to 27 s.", "r²SCAN+SOC single point with band energies, 2 runs (7 atoms, 54 k-points): 10 s (bands at 8 k-points) and 12 s (bands at 12 k-points) on 4 vCPUs (AMD EPYC).", "Gaussian-process model of a hybrid's correction to the bands, 3 runs: 2 s each on 4 vCPUs (Intel Xeon), summing to 6 s.", "HSE06+SOC single point with band energies, 2 runs (7 atoms, 45 k-points, light settings): 39 s (bands at 20 k-points) and 79 s (bands at 28 k-points) on 16 vCPUs.", "BoltzTraP2, band interpolation and Boltzmann transport (7 atoms, 8 bands, 162 irreducible k-points): 7 s on 4 vCPUs (Intel Xeon).", "BoltzTraP2, band interpolation and search for valleys (7 atoms, 8 bands, 162 irreducible k-points): 3 s on 4 vCPUs (Intel Xeon).", "Together these used 41 vCPU-minutes."]}}